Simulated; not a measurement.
{"formula": "W3MoSe8", "space_group": "P-6m2", "property": "electric field gradients and quadrupole couplings", "method": {"name": "r²SCAN+rVV10", "program": "dft", "known_error": "In our tests on 74 crystals, 83 quadrupole couplings of various elements lay typically 10% from the measured ones, and within 25% four times in five, though small ones can be far off."}, "notes": ["The gradients are for atoms at rest. Vzz is the tensor's principal value of largest size. A coupling is the size of eQVzz/h, for the isotope's tabulated quadrupole moment Q (Stone, IAEA, INDC(NDS)-0833, 2021). A site's number counts its element's sites in the structure's order.", "Spin–orbit coupling is left out, which can move the gradients at and beside W. In our tests it moved some heavy elements' by next to nothing, and Bi's in Bi₂Se₃ by over half.", "We haven't compared a gradient at W1 and W2 with measurement, so the known error doesn't cover it."], "caution": "The crystal's structure or ground state is in some doubt; see the notes after the results.", "values": {"sites": {"W1": {"Vzz_1e21_V_per_m2": -17.5, "asymmetry": 0.0}, "W2": {"Vzz_1e21_V_per_m2": -17.4, "asymmetry": 0.0}, "Mo": {"Vzz_1e21_V_per_m2": -7.09, "asymmetry": 0.0, "Vzz_axis": "along c", "isotope": "95Mo", "quadrupole_coupling_size_MHz": 3.77, "highest_NQR_line_MHz": 1.13}, "Se1": {"Vzz_1e21_V_per_m2": -8.47, "asymmetry": 0.0}, "Se2": {"Vzz_1e21_V_per_m2": -8.41, "asymmetry": 0.0}, "Se3": {"Vzz_1e21_V_per_m2": -8.47, "asymmetry": 0.0}, "Se4": {"Vzz_1e21_V_per_m2": -10.5, "asymmetry": 0.0}}}, "structure": {"cell": {"a": 3.301, "c": 26.27}, "sites": [["W", "1a", 0, 0, 0], ["W", "2h", "1/3", "2/3", 0.2502], ["Mo", "1b", 0, 0, 0.5], ["Se", "2g", 0, 0, 0.1868], ["Se", "2g", 0, 0, 0.3136], ["Se", "2h", "1/3", "2/3", 0.0634], ["Se", "2h", "1/3", "2/3", 0.4369]], "relaxed_in": "r²SCAN+rVV10", "starting_structure": "a calculated one from the Alexandria database"}, "ground_state": {"method": "r²SCAN+rVV10", "program": "dft", "energy_above_hull_meV_per_atom": 1, "magnetic_order": "none"}, "notes_on_the_results": {"notes": ["By Löwdin's projections, Mo's d orbitals hold 5.24 electrons, and dxy + dx²−y² − (dxz + dyz)/2 − dz² is +0.01, with z along the axis of Vzz. These counts move charge from anions to cations, so they compare only between sites with like neighbours, and to about 0.03 electron. A positive imbalance makes Vzz more positive, but uneven p orbitals, which aren't counted, often outweigh it.", "The remaining notes are on the crystal's structure and ground state.", "The crystal's relaxation began in space group P3m1 with 12 atoms in the primitive cell, and ended within 0.03 Å of the higher symmetry of space group P-6m2.", "At its size, the gap in r²SCAN+rVV10 is typically 20 to 40% too narrow, by our tests, and can be under half the real one."]}, "run_times": {"this_property": ["r²SCAN+rVV10 single point with electric field gradients (12 atoms, 242 k-points): 28 s on 4 vCPUs (AMD EPYC).", "r²SCAN+rVV10 single point (12 atoms, 242 k-points): 31 s on 4 vCPUs (AMD EPYC).", "Together these used 3.9 vCPU-minutes."]}}